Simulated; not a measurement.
{"formula": "Ba3CaO4", "space_group": "Amm2", "property": "phonon spectrum", "method": {"name": "harmonic phonons by finite displacements in r²SCAN", "program": "Our DFT code for the forces and phonopy 4.13 for the interpolation, with our own scripts for the force constants and sums", "known_error": "In our tests of r²SCAN, 11 of 136 crystals with a measured structure had an imaginary mode, and in 7 crystals whose lowest mode was at 20i to 73i cm⁻¹, VASP's lay within 9 cm⁻¹ of it."}, "notes": ["The force constants are from frozen waves at 6 distinct wavevectors, on a superlattice that is at least 10 Å across.", "The LO–TO splitting is from Born charges and ε∞ found by perturbation theory in our DFT code with r²SCAN.", "The optical frequencies at Γ are without the shift of the longitudinal modes.", "The zone's boundary is listed only where a wave doubles the cell.", "The dispersion's lines are in the reciprocal axes of the conventional cell, and run from Γ up to the wave that doubles the primitive cell. A point with * is interpolated, which is least sure for the lowest branches, and can make a real mode imaginary. At ζ = 0 the longitudinal modes have their shift for that direction.", "A negative frequency is an imaginary one.", "Wavevectors q are in the reciprocal axes of the conventional cell.", "The remaining notes are on the crystal's structure and ground state.", "The gap in r²SCAN is typically 20 to 30% too narrow, by our tests."], "caution": "Some of these results are doubtful; see the notes after them.", "values": {"has_imaginary_modes": true, "most_imaginary_frequency_cm-1": -156, "most_imaginary_at": "Γ", "highest_frequency_cm-1": 458, "optical_frequencies_at_gamma_cm-1": [-156, 79, 81, 84, 101, 102, 103, 138, 142, 158, 159, 180, 183, 195, 199, 234, 261, 264, 276, 293, 334], "highest_longitudinal_frequency_at_gamma_cm-1": 458, "frequencies_at_zone_boundary_cm-1": {"q = (0, 1/2, 1/2)": [-147, 56, 61, 70, 75, 87, 96, 114, 117, 121, 144, 154, 165, 179, 196, 210, 241, 255, 270, 272, 289, 317, 371, 438], "q = (0, 0, 1)": [-139, 32, 70, 71, 74, 94, 98, 99, 123, 128, 139, 174, 183, 210, 222, 237, 242, 247, 264, 314, 353, 379, 401, 433], "q = (1/2, 1/2, 1/2)": [-43, 52, 68, 74, 91, 96, 97, 99, 135, 148, 165, 177, 182, 197, 219, 220, 251, 254, 256, 296, 384, 389, 401, 417], "q = (1/2, 0, 1)": [-43, 40, 55, 61, 62, 67, 71, 75, 117, 169, 171, 195, 215, 219, 246, 248, 262, 265, 271, 335, 413, 416, 417, 426], "q = (1/2, 0, 0)": [58, 64, 69, 73, 83, 109, 112, 118, 124, 140, 158, 161, 163, 170, 191, 213, 217, 231, 244, 285, 327, 341, 373, 415]}, "dispersion_cm-1": {"(ζ, 0, 0)": {"ζ = 0": [-108, 0, 0, 0, 79, 81, 84, 101, 102, 103, 138, 142, 158, 159, 183, 186, 195, 234, 252, 261, 264, 293, 334, 449], "ζ = 1/8*": [-91, 18, 21, 41, 81, 82, 90, 103, 104, 112, 142, 145, 159, 159, 186, 189, 197, 249, 259, 262, 266, 292, 335, 448], "ζ = 1/4*": [-36, 36, 40, 73, 81, 90, 99, 109, 110, 122, 150, 153, 160, 163, 192, 194, 203, 253, 254, 284, 289, 303, 337, 441], "ζ = 3/8*": [50, 55, 63, 77, 78, 107, 109, 116, 123, 127, 157, 159, 162, 168, 192, 207, 209, 241, 248, 286, 315, 340, 348, 427], "ζ = 1/2": [58, 64, 69, 73, 83, 109, 112, 118, 124, 140, 158, 161, 163, 170, 191, 213, 217, 231, 244, 285, 327, 341, 373, 415]}, "(0, ζ, 0)": {"ζ = 0": [-156, 0, 0, 0, 79, 81, 84, 101, 102, 103, 138, 157, 159, 180, 181, 195, 199, 219, 234, 261, 276, 280, 334, 458], "ζ = 1/4*": [-153, 19, 29, 44, 82, 85, 85, 101, 106, 111, 148, 160, 166, 180, 202, 202, 213, 221, 236, 256, 275, 298, 349, 454], "ζ = 1/2*": [-147, 36, 56, 77, 84, 87, 88, 94, 111, 126, 141, 161, 180, 200, 210, 213, 228, 241, 271, 273, 286, 323, 379, 444], "ζ = 3/4*": [-142, 46, 65, 77, 80, 84, 93, 109, 111, 131, 137, 168, 181, 212, 218, 227, 239, 245, 266, 308, 330, 358, 404, 432], "ζ = 1": [-139, 32, 70, 71, 74, 94, 98, 99, 123, 128, 139, 174, 183, 210, 222, 237, 242, 247, 264, 314, 353, 379, 401, 433]}, "(0, 0, ζ)": {"ζ = 0": [-156, 0, 0, 0, 79, 82, 84, 101, 102, 103, 142, 155, 158, 180, 183, 195, 199, 220, 234, 264, 276, 293, 319, 444], "ζ = 1/4*": [-153, 18, 28, 48, 79, 87, 87, 101, 106, 112, 147, 159, 170, 180, 190, 202, 211, 223, 236, 258, 274, 313, 333, 441], "ζ = 1/2*": [-147, 29, 54, 77, 79, 92, 93, 100, 110, 129, 146, 164, 181, 188, 205, 211, 216, 241, 270, 274, 281, 344, 359, 435], "ζ = 3/4*": [-142, 32, 71, 78, 78, 81, 96, 108, 120, 131, 137, 170, 182, 202, 219, 230, 230, 245, 265, 307, 328, 376, 382, 433], "ζ = 1": [-139, 32, 70, 71, 74, 94, 98, 99, 123, 128, 139, 174, 183, 210, 222, 237, 242, 247, 264, 314, 353, 379, 401, 433]}}, "density_of_states": {"bin_width_cm-1": 25, "percent_of_modes": [0, 3, 9, 14, 8, 5, 8, 7, 7, 8, 6, 3, 3, 3, 3, 3, 2, 3, 0], "percent_imaginary": 3.7}, "mean_frequency_cm-1": null, "zero_point_energy_meV_per_atom": null, "vibrational_entropy_J_per_K_mol_atoms": null, "isochoric_heat_capacity_J_per_K_mol_atoms": null}, "structure": {"cell": {"a": 5.317, "b": 7.775, "c": 7.768}, "sites": [["Ba", "2a", 0, 0, 0], ["Ba", "4e", 0.5, 0.2499, 0.246], ["Ca", "2a", 0, 0, 0.4725], ["O", "2b", 0.5, 0, 0.5049], ["O", "2b", 0.5, 0, 0.9955], ["O", "4d", 0, 0.2205, 0.2879]], "relaxed_in": "r²SCAN", "starting_structure": "a calculated one from the Open Quantum Materials Database"}, "ground_state": {"method": "r²SCAN", "program": "our DFT code", "energy_above_hull_meV_per_atom": 103, "magnetic_order": "none"}, "notes_on_the_results": {"notes": ["There are imaginary modes at 5 of the 6 wavevectors that were calculated. The lowest calculated mode is 156i cm⁻¹ at Γ. It has 67% of its kinetic energy on O and 33% on Ca, and moves the atoms mostly along a. O moves furthest. So the crystal would distort at 0 K, unless zero-point motion prevents it. Heat can make such a structure stable, which harmonic phonons can't show.", "The sums over the modes don't count as values, since they need every mode to be real. With every imaginary mode, which is 3.7% of all, taken as a real one of the same size, the sums over the zone give a mean frequency of 190 cm⁻¹, a zero-point energy of 35.4 meV per atom, and at 298 K an entropy of 32.8 and a heat capacity of 22.9 J/(K·mol of atoms)."]}, "run_times": {"this_property": ["Our DFT code, r²SCAN single point, 17 runs (8 atoms, 128 k-points): 19 to 27 s each on 4 vCPUs (AMD EPYC), summing to 6.2 min.", "Our DFT code, r²SCAN single point, 50 runs (16 atoms, 64 k-points): 9 to 19 s each on 16 vCPUs (AMD EPYC), summing to 11 min.", "Our DFT code, r²SCAN DFPT permittivity and Born charges with their ground state (8 atoms, 96 k-points, further k-points of its own for the field's response): 18 s on 16 vCPUs (AMD EPYC).", "phonopy, phonon spectrum and thermal properties from given force constants (8 atoms): 2 s on 4 vCPUs (AMD EPYC).", "phonopy, phonon density of states from given force constants (8 atoms): 2 s on 4 vCPUs (AMD EPYC).", "phonopy, phonon dispersion from given force constants (8 atoms): 2 s on 4 vCPUs (AMD EPYC).", "Together these used 3.3 vCPU-hours."]}}